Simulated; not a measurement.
{"formula": "Rh4AgZn5", "space_group": "P4/mmm", "property": "plasma frequency and Fermi velocity", "method": {"name": "r²SCAN", "program": "The DFT code and BoltzTraP2 26.3.1", "known_error": "In our tests on 28 metals, its plasma frequencies missed the measured ones by 13% in the median and were mostly too high, most of all in the magnets Fe and FeSn, at 1.7 and 2.6 times the measured."}, "notes": ["BoltzTraP2 interpolated the bands from 156 irreducible k-points. The sums over the Fermi surface are at 300 K, without spin–orbit coupling. The plasma frequency is Drude's, unscreened. All electrons are taken to have one mean free path λ, which isn't calculated. Correlations that make electrons heavier are left out."], "structure": {"cell": {"a": 3.031, "c": 14.932}, "sites": [["Rh", "2g", 0, 0, 0.2048], ["Rh", "2g", 0, 0, 0.4023], ["Ag", "1a", 0, 0, 0], ["Zn", "1d", 0.5, 0.5, 0.5], ["Zn", "2h", 0.5, 0.5, 0.1137], ["Zn", "2h", 0.5, 0.5, 0.3052]], "relaxed_in": "r²SCAN", "starting_structure": "a calculated one from the Alexandria database"}, "values": {"plasma_frequency_eV": 5.65, "rms_fermi_velocity_1e5_m_per_s": 6.97, "resistivity_times_mean_free_path_1e-16_ohm_m2": 11.3, "lowest_plasma_frequency_eV": 4.52, "highest_plasma_frequency_eV": 6.13, "resistivity_times_mean_free_path_along_best_axis_1e-16_ohm_m2": 9.2, "resistivity_times_mean_free_path_along_worst_axis_1e-16_ohm_m2": 21.1}, "ground_state": {"method": "r²SCAN", "program": "dft", "energy_above_hull_meV_per_atom": 23, "magnetic_order": "none"}, "notes_on_the_results": {"notes": ["The plasma frequency is 6.13 eV in the ab plane and 4.52 along c, with a root mean square of 5.65. On their own k-mesh, these sums have 0.34 states per eV and atom at the Fermi level.", "The resistivity times λ is 9.20 × 10⁻¹⁶ Ω m² in the ab plane and 21.1 along c, with a harmonic mean of 11.3."]}, "run_times": {"this_property": ["r²SCAN single point with band energies (10 atoms, 324 k-points, bands at 70 k-points): 16 s on 4 vCPUs (AMD EPYC).", "r²SCAN single point with band energies, 2 runs (10 atoms, 324 k-points): 8 s (bands at 156 k-points) and 17 s (bands at 320 k-points) on 16 vCPUs (AMD EPYC).", "BoltzTraP2, band interpolation and Boltzmann transport, 2 runs (10 atoms, 11 bands): 11 s (156 irreducible k-points) and 14 s (70 irreducible k-points) on 4 vCPUs (AMD EPYC).", "Together these used 9.4 vCPU-minutes."]}}